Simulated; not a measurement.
{"film": "amorphous WO₃", "guest": "Pd", "method": "Plane-wave PAW DFT in our DFT code, at Γ, in fixed periodic cells with one added atom of the guest. Many starts were proposed by a learned potential, and r²SCAN found every structure here, with a cutoff of 330 eV, coarse grids and a held total spin. Energies are single points at those structures, with a free spin and the program's search for lower electronic states, in r²SCAN, r²SCAN+rVV10 and PBEsol at 570 eV, and in HSE06 and DD-PBE0 at 510 eV. (The cutoffs are smooth, and the program's warnings quote their upper ends, 10% higher.) Another method may prefer another site, spin or path than r²SCAN's. DD-PBE0 is PBE0 with 1/ε∞ of exact exchange, here 0.29. A full shell with a wide gap was tested for a magnetic state only in r²SCAN. There is no spin–orbit coupling, and no thermal or zero-point term. A cell's highest filled and lowest empty Kohn–Sham levels are given where they lie at the guest, shifted for its images, which can put them outside the gap.", "cells": "The film is modelled by 6 periodic cells, with no surface, which were chosen from 7 for a low energy and a wide gap. First the learned potential PET-MAD-S 1.6 quenched them from the melt at a median rate of about 70 K/ps, with springs to keep hot anions from pairing. r²SCAN, in an earlier build of our DFT code, then aged each by keeping whichever of over 100 local disturbances lowered it, and r²SCAN+rVV10 relaxed it to zero stress. The cells that are wide enough to use are open ones, with large voids and many terminal O. This record uses 2 of them.", "check_against_measurements": "We found no measured energy of solution or charge level to check these against. Ten ions' bonds in silica, two silicate glasses and As₂Se₃ were a mean of 3.7% from those in X-ray absorption, and mostly too long, which missed our mark of 3%. The measured ions have compensating charges nearby, which these lack, and six are in a glass of another composition.", "known_errors": "Cells scatter by a median 0.14 eV, and in 10 trials another seed's first search moved the stablest energy by a mean of 0.15 eV (each about 6% of a typical one), and at worst by 0.65 eV. In cells four times as large, 9 energies at charge +1 moved by a mean of 0.02 eV (about 1%), 16 at +2 by 0.10 eV (2%), and 10 at higher charges by 0.25 eV (5%), and at worst by 0.53 eV. About a tenth of charged sites have a potential that is centred away from the guest, and can be further off. VASP's r²SCAN, at the same structures, differed from 21 energies of solution by a mean of 0.04 eV (1.5%). A search twice as hard found a site over 0.1 eV lower for 16 of 81 charges, and ended that much higher for 3. Real films have rarer and deeper sites, and other defects, than a few small cells do, and their density may differ.", "film_alone": {"atoms_in_a_cell": {"O": 81, "W": 27}, "density_g_per_cm3": 5.0, "gap_at_Γ_eV": {"r²SCAN": 2.71, "r²SCAN+rVV10": 2.71, "PBEsol": 2.35, "HSE06": 3.7, "DD-PBE0": 4.81}}, "definitions": "An energy of solution is that of moving one atom from its own crystal (fcc Pd, relaxed in each semilocal method on a dense mesh), or from the vacuum, to the lowest site found in a cell. Any electrons go to or from the middle of that method's gap. A real contact sets another Fermi level, and each eV higher adds the charge × 1 eV, so a negative energy needn't mean that the metal dissolves. A charge is the whole cell's, and needn't be the guest's oxidation state. Its images are corrected by Kumagai and Oba's scheme. Charges from −1 to +2 were tried. A learned potential relaxed over 100 starts in a cell, in its voids and its bonds, and at each charge r²SCAN relaxed the lowest few and some others. In cell 1 r²SCAN also started from low sites found there for Cu, Ag and Pt. In cell 2 r²SCAN also started from low sites found there for Zn, Co and Ni. The guest replaces no atom, so a slow reaction with the film could end lower. A charge has values only if r²SCAN leaves no loose electron, hole or spin in the film in at least half of the cells, though the film's own bonds may take up or give a pair of electrons. A level under 0 or over the gap lies in a band. Two of the film's atoms count as bonded up to 0.33 Å over their covalent radii's sum, unless both are Si, Ge, B or P and they share two or more N, O or C neighbours. A bond is listed as broken or made only if their distance also changes by over 0.5 Å, and a metal's contacts with metals, Si or Ge aren't listed.", "stablest_charge_at_mid-gap": {"r²SCAN": "+2", "r²SCAN+rVV10": "+2", "PBEsol": "+2", "HSE06": "+2", "DD-PBE0": "+2"}, "its_mean_energy_of_solution_eV": {"from_its_crystal": {"r²SCAN+rVV10": -0.8, "PBEsol": -0.72}, "from_the_free_atom": {"r²SCAN": -5.25, "r²SCAN+rVV10": -5.24, "PBEsol": -5.16, "HSE06": -5.2, "DD-PBE0": -5.24}}, "references'_moments_μB": {"an_atom_of_its_crystal": {"r²SCAN": 0.4, "r²SCAN+rVV10": 0.4, "PBEsol": 0.2}}, "mean_charge_levels_over_the_valence_edge_eV": {"r²SCAN": {"+2/+1": 2.02}, "r²SCAN+rVV10": {"+2/+1": 2.05}, "PBEsol": {"+2/+1": 2.07}, "HSE06": {"+2/+1": 2.62}, "DD-PBE0": {"+2/+1": 3.22}}, "methods_agree_on": {"the_stablest_charge": true, "the_sign_from_its_crystal": true, "the_sign_from_the_free_atom": true}, "by_charge": {"+1": {"mean_from_its_crystal_eV": {"r²SCAN": -0.49, "r²SCAN+rVV10": -0.11, "PBEsol": 0.17}, "mean_from_the_free_atom_eV": {"r²SCAN": -4.59, "r²SCAN+rVV10": -4.55, "PBEsol": -4.27, "HSE06": -4.43, "DD-PBE0": -4.43}, "r²SCAN_lowest_sites": {"cell 1": {"from_its_crystal_eV": -0.25, "charge_correction_in_that_eV": 0.12, "film's_bonds_changed": {"broken": {"W–O": 11}, "made": {"W–O": 9}}, "neighbours_Å": "O 2.11, O 2.12, O 2.14", "guest's_Bader_charge_e": 0.83, "cell's_moment_μB": 1.0, "guest's_Hirshfeld_moment_μB": 0.78, "highest_filled_level": {"over_the_film's_valence_edge_eV": 1.98, "share_on_the_guest": 0.9}, "atoms_within_3.6_Å_of_the_guest_xyz": "O -1.02 1.83 0.23; O 1.03 -1.83 -0.29; O 1.89 0.91 0.44; O -2.60 -0.40 -0.92; O -0.50 -0.66 2.94; O -1.34 -2.86 -0.62; W 3.46 0.48 -0.17; O 3.10 -0.39 -1.58; W 0.62 -3.53 -0.31"}, "cell 2": {"from_its_crystal_eV": -0.73, "charge_correction_in_that_eV": 0.16, "film's_bonds_changed": {"broken": {"W–O": 8}, "made": {"W–O": 7}}, "neighbours_Å": "O 2.02, O 2.07, O 2.12", "guest's_Bader_charge_e": 0.85, "cell's_moment_μB": 1.0, "guest's_Hirshfeld_moment_μB": 0.8, "highest_filled_level": {"over_the_film's_valence_edge_eV": 1.93, "share_on_the_guest": 0.89}, "atoms_within_3.6_Å_of_the_guest_xyz": "O 0.63 1.87 0.44; O -0.73 -1.89 -0.39; O -1.09 0.07 1.82; O -2.60 0.24 -1.56; O 3.21 0.29 -0.22"}}}, "+2": {"mean_from_its_crystal_eV": {"r²SCAN+rVV10": -0.8, "PBEsol": -0.72}, "mean_from_the_free_atom_eV": {"r²SCAN": -5.25, "r²SCAN+rVV10": -5.24, "PBEsol": -5.16, "HSE06": -5.2, "DD-PBE0": -5.24}, "r²SCAN_lowest_sites": {"cell 1": {"charge_correction_in_that_eV": 0.36, "film's_bonds_changed": {"broken": {"W–O": 11}, "made": {"W–O": 8}}, "neighbours_Å": "O 1.98, O 2.00, O 2.02, O 2.13", "guest's_Bader_charge_e": 1.12, "cell's_moment_μB": 0, "highest_filled_level": {"over_the_film's_valence_edge_eV": 0.49, "share_on_the_guest": 0.82}, "lowest_empty_level": {"over_the_film's_valence_edge_eV": 2.4, "share_on_the_guest": 0.45}, "atoms_within_3.6_Å_of_the_guest_xyz": "O 1.78 0.70 0.51; O -0.76 1.82 0.31; O 0.94 -1.78 -0.16; O -1.97 -0.44 -0.67; O -0.43 -0.68 3.11; O -1.22 -3.06 -0.40; W -2.26 -2.11 -1.53; W 3.43 0.42 -0.08; O 3.16 -0.43 -1.51"}, "cell 2": {"from_its_crystal_eV": -1.36, "charge_correction_in_that_eV": 0.46, "film's_bonds_changed": {"broken": {"W–O": 8}, "made": {"W–O": 8}}, "neighbours_Å": "O 1.96, O 1.97, O 1.99, O 2.13", "guest's_Bader_charge_e": 1.12, "cell's_moment_μB": 0, "highest_filled_level": {"over_the_film's_valence_edge_eV": 0.43, "share_on_the_guest": 0.66}, "atoms_within_3.6_Å_of_the_guest_xyz": "O 0.31 -0.13 1.93; O -0.67 -1.85 -0.05; O 1.04 1.68 0.15; O -1.10 0.36 -1.78; O -0.72 2.43 1.96; O -2.36 2.18 0.04; W -2.10 1.79 -1.68; W -0.84 0.54 3.13; W 1.26 3.08 1.23; W -0.70 -3.43 0.72; O -0.70 3.07 -1.71"}}}}, "charges_with_no_value": {"−1": "In r²SCAN an electron lies in the film, away from the guest, in most or all of the cells.", "0": "In r²SCAN an electron lies in the film, away from the guest, in most or all of the cells."}, "doubts": ["Some of these results are doubtful; see the notes after them."], "notes_on_the_results": {"doubts": ["At charge +1 in cell 1, the film ends 0.71 eV lower in r²SCAN once the guest is taken out again, and that gain isn't counted.", "At charge +1 in cell 2, a site that was lower only by the film's own settling was passed over.", "At charge +2 in cell 1, the film ends 0.71 eV lower in r²SCAN once the guest is taken out again, and that gain isn't counted.", "At charge +2 in cell 2, a site that was lower only by the film's own settling was passed over."]}, "run_times": ["the guest's starting places, by geometry alone, 2 runs: 7 to 9 s each on 4 vCPUs (AMD EPYC 9755).", "relaxations with a learned potential, and not DFT, 16 runs (109 atoms): 3 to 15 s each on one shared H100.", "relaxations at each charge, in r²SCAN at the searches' cutoff, in our DFT code, 2 runs (109 atoms): 209 to 210 s each on one H100.", "relaxations at each charge, in r²SCAN at the searches' cutoff, in our DFT code, 7 runs (109 atoms): 786 to 3,275 s each on 4 vCPUs (AMD EPYC 9755).", "relaxations of the film with the guest taken out, in r²SCAN at the searches' cutoff, in our DFT code, 10 runs (108 atoms): 180 to 564 s each on 4 vCPUs (AMD EPYC 9755).", "single points in r²SCAN, with the search for lower states, in our DFT code, 6 runs (108 atoms): 118 to 371 s each on 8 vCPUs (AMD EPYC 9755).", "single points in r²SCAN, then r²SCAN+rVV10, then PBEsol, with the search for lower states, in our DFT code, 6 runs (108 to 109 atoms): 149 to 663 s each on 8 vCPUs (AMD EPYC, AMD EPYC 9755).", "single points in HSE06, then DD-PBE0, with the search for lower states, in our DFT code, 2 runs (108 atoms): 16 to 29 s each on one H200.", "single points in HSE06, then DD-PBE0, with the search for lower states, in our DFT code, 4 runs (109 atoms): 34 to 65 s each on one H100.", "the free atom in r²SCAN, in our DFT code (1 atoms): 465 s on 8 vCPUs (AMD EPYC).", "the free atom in r²SCAN+rVV10, in our DFT code (1 atoms): 400 s on 8 vCPUs (AMD EPYC).", "the free atom in PBEsol, in our DFT code (1 atoms): 123 s on 8 vCPUs (AMD EPYC).", "the free atom in HSE06, in our DFT code (1 atoms): 120 s on 8 vCPUs (AMD EPYC).", "the free atom in DD-PBE0, in our DFT code (1 atoms): 115 s on 8 vCPUs (AMD EPYC 9755).", "the guest's own crystal, relaxed in r²SCAN, in our DFT code (1 atoms): 10 s on 8 vCPUs (AMD EPYC).", "the guest's own crystal, relaxed in r²SCAN+rVV10, in our DFT code (1 atoms): 13 s on 8 vCPUs (AMD EPYC).", "the guest's own crystal, relaxed in PBEsol, in our DFT code (1 atoms): 11 s on 8 vCPUs (AMD EPYC)."]}